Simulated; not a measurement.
{"formula": "Nb3PN", "space_group": "Cmcm", "property": "plasma frequency and Fermi velocity", "method": {"name": "r²SCAN", "program": "The DFT code and BoltzTraP2 26.3.1", "known_error": "In our tests on 28 metals, its plasma frequencies missed the measured ones by 13% in the median and were mostly too high, most of all in the magnets Fe and FeSn, at 1.7 and 2.6 times the measured."}, "notes": ["BoltzTraP2 interpolated the bands from 1680 irreducible k-points. The sums over the Fermi surface are at 300 K, without spin–orbit coupling. The plasma frequency is Drude's, unscreened. All electrons are taken to have one mean free path λ, which isn't calculated. Correlations that make electrons heavier are left out."], "structure": {"cell": {"a": 3.322, "b": 10.471, "c": 7.931}, "sites": [["Nb", "4c", 0, 0.0738, 0.25], ["Nb", "8f", 0, 0.3624, 0.0549], ["P", "4c", 0, 0.7505, 0.25], ["N", "4a", 0, 0, 0]], "relaxed_in": "r²SCAN", "starting_structure": "a calculated one from the Open Quantum Materials Database"}, "values": {"plasma_frequency_eV": 3.96, "rms_fermi_velocity_1e5_m_per_s": 4.5, "resistivity_times_mean_free_path_1e-16_ohm_m2": 15.3, "lowest_plasma_frequency_eV": 2.57, "highest_plasma_frequency_eV": 4.77, "resistivity_times_mean_free_path_along_best_axis_1e-16_ohm_m2": 11.2, "resistivity_times_mean_free_path_along_worst_axis_1e-16_ohm_m2": 33.8}, "ground_state": {"method": "r²SCAN", "program": "dft", "energy_above_hull_meV_per_atom": 48, "magnetic_order": "none"}, "notes_on_the_results": {"notes": ["The plasma frequency is 4.77 eV along c, 4.19 along a and 2.57 along b, with a root mean square of 3.96. On their own k-mesh, these sums have 0.41 states per eV and atom at the Fermi level.", "The resistivity times λ is 11.2 × 10⁻¹⁶ Ω m² along c, 12.9 along a and 33.8 along b, with a harmonic mean of 15.3."]}, "run_times": {"this_property": ["r²SCAN single point with band energies, 7 runs (10 atoms, 324 k-points): from 9 s (bands at 114 k-points) to 26 s (bands at 1,680 k-points) on 16 vCPUs (AMD EPYC), summing to 97 s.", "BoltzTraP2, band interpolation and Boltzmann transport, 4 runs (10 atoms, 8 bands): from 4 s (114 irreducible k-points) to 18 s (1,680 irreducible k-points) on 4 vCPUs (AMD EPYC), summing to 34 s.", "Together these used 28 vCPU-minutes."]}}